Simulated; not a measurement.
{"formula": "Nb3Br8", "space_group": "R-3m", "property": "the optical frequencies, with the atoms that move in each", "method": {"name": "lattice dynamics at Γ, starting from the crystal as relaxed in SCAN", "program": "VASP 6.6.1", "run_in": "SCAN", "as_run": ["VASP calculated the vibrations at Γ from displacements in SCAN, for the relaxed crystal, in its magnetic order."], "in_general": "The harmonic frequencies at the zone centre of the primitive cell are calculated in the ground state's own method and magnetic order, for a metal or an insulator. They leave out the longitudinal shift, anharmonicity and the rest of the zone, so they can't show that a crystal is stable. Against 15 or more crystals' measurements, r²SCAN's and HSE06's highest frequency was typically 2 or 3% off, more if soft. Our DFT code gives the force constants, or VASP the forces on displaced atoms, from which our own scripts take them. The scripts impose the crystal's symmetry and the acoustic sum rule, and find the modes."}, "notes": ["VASP calculated the vibrations at Γ from displacements in SCAN, for the relaxed crystal, in its magnetic order."], "caution": "Some of these results are doubtful; see the notes after them.", "values": {"lowest_optical_vibration_at_Γ_in_cm⁻¹": 15, "highest_vibration_at_Γ_without_the_longitudinal_shift_in_cm⁻¹": 305}, "structure": {"cell": {"a": 7.123, "c": 40.286}, "sites": [["Nb", "18h", 0.1338, 0.8662, 0.415], ["Br", "6c", 0, 0, 0.2166], ["Br", "6c", 0, 0, 0.3661], ["Br", "18h", 0.1643, 0.8357, 0.9537], ["Br", "18h", 0.1654, 0.8346, 0.5414]], "relaxed_in": "SCAN", "starting_structure": "a measured one from the Crystallography Open Database"}, "notes_on_the_results": {"notes": ["Optical vibrations at Γ in cm⁻¹, each with the element that has the largest share of its kinetic energy: 15 (×2, 68% Br), 32 (69% Br), 68 (×2, 98% Br), 68 (×2, 99% Br), 82 (×2, 90% Br), 86 (×2, 89% Br), 88 (72% Br), 90 (72% Br), 114 (×2, 87% Br), 115 (×2, 87% Br), 117 (97% Br), 118 (98% Br), 122 (99% Br), 123 (100% Br), 130 (×2, 90% Br), 130 (×2, 89% Br), 134 (99% Br), 135 (99% Br), 136 (93% Br), 137 (92% Br), 143 (×2, 93% Br), 143 (×2, 92% Br), 155 (×2, 88% Br), 156 (×2, 87% Br), 168 (97% Br), 168 (97% Br), 172 (×2, 93% Br), 172 (×2, 93% Br), 196 (88% Br), 197 (×2, 58% Nb), 197 (×2, 58% Nb), 199 (89% Br), 212 (72% Nb), 212 (71% Nb), 245 (×2, 80% Nb), 247 (×2, 80% Nb), 274 (83% Nb), 275 (84% Nb), 275 (×2, 70% Nb), 277 (×2, 69% Nb), 300 (62% Nb), 305 (61% Nb). In a polar crystal these are the transverse frequencies.", "The lowest frequency is too near zero to tell whether the crystal would distort, since for such a vibration a real one under 20 cm⁻¹ can't be told from an imaginary one.", "Each element's frequency in cm⁻¹, if one of its atoms moved in every primitive cell, all in step, with the other atoms held, as a root mean square over sites and directions: Nb 219 and Br 145. The root mean square of all the frequencies at Γ, with the three acoustic ones as zero, is 168 cm⁻¹."], "on_the_method": {"caveats": ["The lowest frequency is too near zero to tell whether the crystal would distort, since for such a vibration a real one under 20 cm⁻¹ can't be told from an imaginary one."]}}, "run_times": {"this_calculation": ["VASP, SCAN forces in one displaced cell for Γ phonons, 16 runs (22 atoms, 81 k-points, spin-polarised): 63 min to 3.6 h each on 16 vCPUs, summing to 31 h."]}}